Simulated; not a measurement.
{"formula": "BaLaAuTeSe2", "space_group": "Cmcm", "property": "point defect", "of": {"defect": "N on Te's site"}, "method": {"name": "HSE06 supercell at one k-point, with the atoms held where r²SCAN+rVV10 left them after a search in PBEsol, and corrected for its size", "program": "VASP 6.6.1, with our DFT code for the band gap and the permittivities, and pydefect 0.10.1 for the correction"}, "notes": ["Charges from +1 to −1 were calculated, in a supercell of 48 atoms whose images lie 9.8 Å apart. There, at one mean-value k-point, away from Γ, VASP relaxed nine defect structures with PBEsol, and then, with r²SCAN+rVV10, the best at each charge that the defect held. A relaxation stops, often at its first step in the second functional, once it is predicted to gain under 4 meV more in the first or 8 meV in the second, and that gain is counted. One that runs out of steps may have up to 50 meV left. The size correction (after Kumagai and Oba) uses a static permittivity of 12.3 to 19.6 by axis.", "Only the nearest neighbours are listed, so longer bonds may be left out.", "A shallow level's depth isn't the hybrid's own, since the model takes its mass and permittivity from the study in r²SCAN.", "The remaining notes are on the crystal's structure and ground state.", "The gap in r²SCAN+rVV10 is typically 20 to 30% too narrow, by our tests."], "caution": "Some of these results are doubtful; see the notes after them.", "values": {"host_band_gap_eV": 1.76, "stable_charges": [0, -1], "transition_levels": [{"charges": "0/-1", "above_valence_band_eV": 0.03, "below_conduction_band_eV": 1.74, "kind": "shallow acceptor"}]}, "structure": {"cell": {"a": 4.371, "b": 14.642, "c": 11.563}, "sites": [["Ba", "4c", 0, 0.2272, 0.25], ["La", "4a", 0, 0, 0], ["Au", "4c", 0, 0.5272, 0.25], ["Te", "4c", 0, 0.9084, 0.25], ["Se", "8f", 0, 0.3656, 0.5664]], "relaxed_in": "r²SCAN+rVV10", "starting_structure": "a calculated one from the Open Quantum Materials Database"}, "ground_state": {"method": "r²SCAN+rVV10", "program": "our DFT code", "energy_above_hull_meV_per_atom": 62, "magnetic_order": "none"}, "notes_on_the_results": {"notes": ["VASP then ran HSE06 on two of the defect's structures and on the perfect cell, with the atoms held. Those are the states that were stable in r²SCAN or might become so, and the hybrid hasn't tested any other charge. The valence-band top is the perfect cell's highest level, moved by r²SCAN's step from its k-point to the true top, and the gap of 1.8 eV is HSE06's by our DFT code. These values leave out spin–orbit coupling, which narrows the ground state's gap by 0.08 eV.", "As the Fermi level rises through the gap, the defect's charge goes from 0 to −1. (0/−1) is shallow: no deeper state of its hole was found, and a hydrogen-like model with a calculated band mass of 0.5 free-electron masses binds it by roughly 0.027 eV. No positive state was found to be stable in the gap.", "Counting from the valence-band top, the study from r²SCAN+rVV10's energies, in the same gap, has (0/−1) shallow, about 0.027 eV from the valence-band top by a hydrogen-like model.", "At a charge of −1, it has 2 La at 2.33 Å, 1 Au at 2.43 Å and 2 Ba at 2.84 to 3.52 Å, where Te had 2 Au at 2.79 Å, 2 La at 3.19 Å and 2 Ba at 3.44 Å (of which 1 Au is now 3.54 Å away), and lies 0.3 Å off the site, and 2 La atoms have moved 0.8 Å towards the defect's site.", "In HSE06 some of the charge is in a band at a charge of 0, so that state is left out.", "Much of the conduction-band bottom lies on La, whose 4f levels r²SCAN+rVV10 misplaces, so the defect's levels are less sure than usual.", "These further numbers aren't settled. A state at a charge of 0 isn't counted, since some of the charge is in a band. If it is counted, then by HSE06's own states, at 0 and −1, (0/−1) lies 0.18 eV above the valence-band top. The energy of so spread a hole depends on the cell. At its one k-point, the perfect crystal's highest filled level lies 0.10 eV below the valence-band top, and the hole gains up to 0.09 eV by exchange with itself."], "on_the_method": {"known_error": "Only two deep acceptors' levels were checked, which were 0.06 and 0.13 eV deeper than measured."}}, "run_times": {"this_property": ["Our DFT code, r²SCAN single point, 2 runs (12 atoms): 12 s (24 k-points) and 22 s (120 k-points) on 4 vCPUs (AMD EPYC).", "Our DFT code, r²SCAN single point with band energies (12 atoms, 24 k-points, bands at 57 k-points): 11 s on 16 vCPUs (AMD EPYC).", "Our DFT code, r²SCAN single point with band energies (12 atoms, 24 k-points, bands at 12 k-points): 21 s on 4 vCPUs (AMD EPYC).", "Our DFT code, HSE06 single point with band energies (12 atoms, 48 k-points, bands at 1 k-point): 3.9 min on 16 vCPUs (AMD EPYC).", "Our DFT code, r²SCAN single point with band energies (12 atoms, 81 k-points, bands at 4 k-points): 19 s on 4 vCPUs (AMD EPYC).", "Our DFT code, r²SCAN DFPT Γ-point phonons, permittivity and Born charges with their ground state (12 atoms, 80 k-points, further k-points of its own for the field's response): 1.8 min on 16 vCPUs (AMD EPYC).", "pydefect, finite-size charge corrections, 8 runs: 2 to 3 s each on 4 vCPUs, summing to 18 s.", "Its runs, timed or not, include those on the perfect crystal, and the semilocal search for the defect's structures."]}}